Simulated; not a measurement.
{"formula": "Ba4BiAsO", "space_group": "I4mm", "property": "Raman spectrum", "method": {"name": "harmonic modes at Γ, from force constants by displacements in r²SCAN+rVV10, and Born charges and Raman tensors by perturbation theory in r²SCAN, with Placzek's formula for a powder's areas at 532 nm and 300 K, off resonance", "program": "The DFT code, with our own scripts for the modes, their symmetries and their areas", "known_error": "In our tests on 40 insulators, half of 110 measured Raman lines were met within 1.4%, and nine in ten within 7%; the line of largest area was the one that is measured strongest in 8 of 10 crystals (whose spectra we took from memory), and no efficiency was set against a measured one."}, "notes": ["Strongest means of largest area. Widths aren't calculated, and a narrow line may stand taller.", "Only a few kinds of bond are examined in naming a mode's motion, so it may also stretch others.", "The vibrations are calculated without spin–orbit coupling, which can shift them with such heavy atoms.", "Stability away from Γ wasn't calculated.", "The remaining notes are on the crystal's structure and ground state.", "The ground state's two gaps alone don't show whether spin–orbit coupling has inverted the bands.", "Without spin–orbit coupling, the gap in r²SCAN+rVV10 of a compound of Pb, Bi or Po can be far wider than the real one, as it is in PbTe and Bi₂Te₃.", "With spin–orbit coupling a gap in r²SCAN+rVV10 is usually too narrow, unless the bands are inverted, so it needn't be nearer the real one than the gap without."], "caution": "Some of these results are doubtful; see the notes after them.", "values": {"lines_allowed_by_symmetry": 12, "strongest_line_cm-1": 71, "strongest_line_percent_of_area": 47, "strongest_line_efficiency_1e-9_per_cm_per_sr": 1400, "total_efficiency_1e-9_per_cm_per_sr": 3100, "lines": [{"frequency_cm-1": 42, "symmetry": "E", "area_percent_of_strongest": null, "kinetic_energy_and_motion": "Ba 78%, Bi 20%"}, {"frequency_cm-1": 51, "symmetry": "E", "area_percent_of_strongest": 5, "kinetic_energy_and_motion": "Ba 65%, Bi 26%"}, {"frequency_cm-1": 55, "symmetry": "B1", "area_percent_of_strongest": 15, "kinetic_energy_and_motion": "Ba 100%"}, {"frequency_cm-1": 71, "symmetry": "E", "area_percent_of_strongest": 100, "kinetic_energy_and_motion": "Ba 68%, Bi 29%"}, {"frequency_cm-1": 78, "symmetry": "A1", "area_percent_of_strongest": 3, "kinetic_energy_and_motion": "Ba 77%, Bi 18%"}, {"frequency_cm-1": 81, "symmetry": "E", "area_percent_of_strongest": 4, "kinetic_energy_and_motion": "As 75%, Ba 24%"}, {"frequency_cm-1": 86, "symmetry": "A1", "area_percent_of_strongest": 10, "kinetic_energy_and_motion": "Bi 56%, Ba 42%"}, {"frequency_cm-1": 107, "symmetry": "E", "area_percent_of_strongest": 13, "kinetic_energy_and_motion": "Ba 92%"}, {"frequency_cm-1": 121, "symmetry": "A1", "area_percent_of_strongest": 28, "kinetic_energy_and_motion": "Ba 74%, As 25%"}, {"frequency_cm-1": 137, "symmetry": "A1", "area_percent_of_strongest": 10, "kinetic_energy_and_motion": "As 63%, Ba 36%"}, {"frequency_cm-1": 232, "symmetry": "E", "area_percent_of_strongest": 17, "kinetic_energy_and_motion": "O 91%; stretches Ba–O"}, {"frequency_cm-1": 268, "symmetry": "A1", "area_percent_of_strongest": 10, "kinetic_energy_and_motion": "O 94%; stretches Ba–O"}], "optical_modes_by_where_symmetry_allows_them": {"Raman": "B1", "Raman and infrared": "5A1 + 6E"}, "mean_electronic_permittivity": 8.17}, "structure": {"cell": {"a": 5.169, "c": 18.385}, "sites": [["Ba", "2a", 0, 0, 0], ["Ba", "2a", 0, 0, 0.3566], ["Ba", "4b", 0, 0.5, 0.1608], ["Bi", "2a", 0, 0, 0.8048], ["As", "2a", 0, 0, 0.5341], ["O", "2a", 0, 0, 0.1395]], "relaxed_in": "r²SCAN+rVV10", "starting_structure": "a calculated one, made by putting other elements into a structure from the Materials Project or the Crystallography Open Database and relaxing it with the learned potential PET-OMat"}, "ground_state": {"method": "r²SCAN+rVV10", "program": "dft", "energy_above_hull_meV_per_atom": 0, "magnetic_order": "none"}, "notes_on_the_results": {"notes": ["Its lines under 50 cm⁻¹ aren't counted among the strongest, in the shares or in the efficiencies. They lie close to the laser's own line, and their areas go nearly as the inverse square of an unsure frequency. As calculated, and in percent of the strongest line above 50 cm⁻¹, the area is 9 at 42 cm⁻¹.", "For the three strongest lines above 50 cm⁻¹, the sites with at least 15% of the kinetic energy are: Ba2 (53%) and Bi (29%) in the E line at 71 cm⁻¹; Ba1 (40%), Ba3 (33%) and As (25%) in the A1 line at 121 cm⁻¹; O (91%) in the E line at 232 cm⁻¹. An element's sites are numbered in the structure's order.", "With a least direct gap of only 0.87 eV in r²SCAN+rVV10, the Raman strengths are rough, and in our test a gap of 1.2 eV gave ZnO the wrong strongest line. They grow fast as a gap narrows, so any error in the gap shows in them, and a laser of 2.33 eV that is near the real gap, or above it, gives other strengths, by resonance.", "Polar modes are given at their transverse frequencies, with only the Raman area that is scattered within about 15 cm⁻¹ of those. Their longitudinal and oblique waves scatter at other frequencies, up to 297 cm⁻¹, and are left out of the lines, the total and the shares."]}, "run_times": {"this_property": ["r²SCAN+rVV10 finite-difference Γ-point phonons with their ground state (7 atoms, 100 k-points): 31 s on 16 vCPUs (AMD EPYC 9R45).", "r²SCAN DFPT permittivity and Born charges with their ground state (7 atoms, 100 k-points, 600-point k-mesh for the density and further k-points of its own for the field's response): 81 s on 16 vCPUs (Intel Xeon Platinum 8175M).", "r²SCAN DFPT Raman tensors and χ⁽²⁾ with their ground state (7 atoms, 5×5×5 k-mesh, 12×12×12 k-mesh for the density and further k-points of its own for the field's response): 8.8 min on 16 vCPUs (Intel Xeon).", "Together these used 2.8 vCPU-hours."]}}